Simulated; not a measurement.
{"formula": "YPO4", "space_group": "I4_1/amd", "property": "band gap", "method": {"name": "HSE06, without phonons or spin–orbit coupling, but for the values that name the coupling", "program": "dft"}, "notes": ["HSE06's band edges were sought on its k-mesh, at points where the ground state's bands lie at or near their edges, and where its own levels pointed to a narrower gap. So a place that symmetry doesn't fix is usually taken from those bands, and is only rough.", "Coordinates of k are in the reciprocal axes of the conventional cell."], "caution": "The crystal's structure or ground state is in some doubt; see the notes after the results.", "values": {"band_gap_eV": 7.83, "gap_type": "indirect", "valence_top_at": "Γ", "conduction_bottom_at": "near k = (0.36, 0.36, 0)", "least_direct_gap_eV": 8.03, "least_direct_gap_at": "Γ", "band_gap_with_spin_orbit_eV": 7.83}, "measured": ["The measured optical gap is 8.55 eV, at the exciton peak, at 7 K, by luminescence excitation spectroscopy, on a powder, taken here to be of the form with space group I4_1/amd (Spassky et al., Materials, 2022).", "A measured optical gap includes the effect of vibrations, which usually narrow it, by as much as 1 eV in the widest gaps. The exciton's binding lowers it too, and only some calculations include that. It can lie above a calculated one where the gap is indirect or forbidden, or where it is read from a Tauc plot, which depends on the kind of transition that is assumed.", "Measured: optical gap 8.55 eV (powder, 7 K, exciton peak in VUV luminescence excitation spectrum)."], "structure": {"origin_choice": 2, "cell": {"a": 6.904, "c": 6.025}, "sites": [["Y", "4a", 0, 0.75, 0.125], ["P", "4b", 0, 0.25, 0.375], ["O", "16h", 0, 0.0754, 0.2157]], "relaxed_in": "r²SCAN", "starting_structure": "a measured one from the Crystallography Open Database"}, "ground_state": {"method": "r²SCAN", "program": "dft", "energy_above_hull_meV_per_atom": 0, "band_gap_eV": 6.59, "magnetic_order": "none"}, "notes_on_the_results": {"notes": ["Spin–orbit coupling doesn't change the gap in r²SCAN on this structure, and so is taken not to change HSE06's.", "The remaining notes are on the crystal's structure and ground state.", "Learned potentials relaxed some other structures of this formula and put them higher, and DFT didn't calculate them, so one may still be lower."], "on_the_method": {"known_error": "In our tests on 19 crystals other than halides to which it gave over 6 eV, HSE06 missed the measured gap, mostly an edge of absorption, by 0.65 eV on average, and was usually too narrow."}}, "run_times": {"this_property": ["HSE06 single point with band energies (12 atoms, 32 k-points, bands at 3 k-points): 21 s on 16 vCPUs (Intel Xeon).", "r²SCAN+SOC single point with band energies (12 atoms, 4×4×4 k-mesh, with a search for the band edges): 27 s on 16 vCPUs (AMD EPYC).", "Together these used 13 vCPU-minutes.", "Of these, the runs added for a study of the band edges with spin–orbit coupling used 7.2 vCPU-minutes."]}}